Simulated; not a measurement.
{"material": "amorphous SiO₂/largely crystalline HfO₂ with an oxide layer of 75% La and 25% Sn", "family": "dipole layers between amorphous silica and largely crystalline hafnia", "design": {"dopant": "Sn", "codopant": "La", "share": 75}, "added_cations_1e14_per_cm2": {"La": 5.44, "Sn": 1.81}, "method": "Learned potentials made this structure. NEP89 quenched the two films, and PET-MAD relaxed them, and then, with every mass set to 25 u, melted the middle of the stack at 5000 K, held it at 3200 K for 4.5 ps, cooled it to 1400 K in 9 ps and then to 100 K, and relaxed it. r²SCAN at 500 eV (PAW, Γ point, dipole correction) then relaxed it for up to 12 steps, towards 0.12 eV/Å. Atoms tagged 0 stayed where the potentials put them, and those tagged 2 moved as one body. The undoped stacks' and crystalline oxides' values were calculated beforehand in the DFT code, with the same PAW files. A threshold shift is the vacuum step of a blank, which is the same stack with a layer of HfO₂, less this stack's.", "check_against_measurements": "This method missed its check: for six elements, differences between mean shifts were 0.32 V off, where 0.25 was allowed and predicting no change gives 0.44. That supports a large change's direction, and not its size. The other quantities are unchecked. No measured shift was compared for Sn.", "limits": "There is no silicon channel, gate metal or fixed charge, and the layer was put at the interface by hand. The potentials have no explicit long-range electrostatics. PET-MAD's energies favour large dipoles more than r²SCAN's do, so it probably exaggerates differences between layers. The slab's free faces can set its gap. The melt's height is fixed by an assumed volume for each oxide, which the added thickness mostly repeats.", "note": "This is one small glass. Its step scatters from glass to glass by 0.6 to 1.2 V, depending on the layer, so only the mean of many is a prediction. A state's shares are as the DFT code divides it among the atoms, and another division would give other shares.", "zero_of_the_shifts": "The blank only adds HfO₂ to HfO₂, which should shift nothing, yet its vacuum step lies 0.26 ± 0.05 V from that of the stack with no layer, for an unknown cause. So the zero of these shifts is unsure by about that much, and those from the blank were mostly more negative than the measured ones.", "threshold_shift_of_all_cells_V": {"mean": -0.511, "standard_error": 0.065, "cells": 123, "mean_from_the_stack_with_no_layer": -0.237}, "r2SCAN": {"vacuum_step_hafnia_less_silica_eV": -0.213, "slab_gap_eV": 3.185, "highest_filled_state_shares": {"O": 0.95, "Si": 0.0, "Hf": 0.05, "La": 0.0, "Sn": 0.0}, "lowest_empty_state_shares": {"O": 0.61, "Si": 0.09, "Hf": 0.02, "La": 0.03, "Sn": 0.25}, "threshold_shift_V": -0.785, "largest_force_left_eV_per_angstrom": 0.156, "dopants": {"La": {"effective_coordination_number": 6.04, "oxygen_bond_angstrom": 2.458, "share_of_its_oxygens_on_Si": 0.48, "share_of_its_oxygens_on_Hf": 0.59}, "Sn": {"effective_coordination_number": 4.48, "oxygen_bond_angstrom": 1.994, "share_of_its_oxygens_on_Si": 0.67, "share_of_its_oxygens_on_Hf": 0.33}}, "Si_O_Si_bridges": 39, "oxygens_on_one_Si": 17, "O_O_bonds": 0}, "structure_from_the_learned_potentials": {"cell_angstrom": [10.5, 10.5, 30.0], "elements": "O O Si Si Si Si O Si O O O Si O O O O O O O O Si Si Si Si O O O O O O O Si O O O O O O Si O Si O O O Si Si Si Si O O Si Si Si O O O Si O O O O O O Si Si Si O O O O O O Hf O O O Hf O Hf O O Hf Hf O Hf O O O O Hf O Hf Hf O O O O O O O O O O O O O O O O Hf O O Hf Hf O Hf O O O O Hf Hf Hf O Hf Hf Hf Hf O O O O O O Hf O O O O Hf Hf O O Hf O La O O O La La O La O O O La O Sn O O O O Sn La", "tags": "010000111110011101010010010000100010011011011011111011111011000100110000112111222221222122211122112221212111111212222112121212211211222112112121111111111111111111111", "positions_angstrom": [[1.488, 1.186, 7.167], [3.378, 1.517, 9.862], [5.208, 3.607, 6.511], [2.001, 6.512, 8.732], [0.108, 1.765, 7.862], [2.524, 10.424, 6.941], [2.346, 4.28, 13.552], [7.025, 2.369, 10.785], [4.85, 5.117, 13.042], [0.053, 10.132, 13.494], [2.017, 1.046, 14.588], [10.142, 4.735, 8.162], [2.964, 9.984, 8.46], [9.309, 9.946, 11.074], [4.534, 9.678, 10.533], [3.578, 5.905, 15.187], [0.076, 7.246, 5.368], [9.373, 7.907, 13.002], [6.92, 10.474, 6.38], [1.754, 6.316, 16.879], [5.449, 0.636, 6.714], [6.545, 5.991, 6.653], [1.072, 10.206, 14.814], [3.738, 6.014, 6.376], [5.057, 3.62, 8.128], [6.758, 3.642, 9.903], [7.717, 6.801, 5.897], [5.443, 2.107, 6.034], [2.614, 6.814, 5.544], [1.752, 9.341, 6.01], [2.457, 7.051, 10.148], [5.653, 4.68, 9.191], [9.348, 0.839, 7.352], [1.266, 7.563, 7.736], [6.971, 9.1, 10.952], [9.539, 5.99, 7.341], [3.376, 6.123, 7.961], [5.138, 7.576, 12.064], [0.269, 4.309, 10.945], [9.103, 8.836, 6.483], [5.534, 9.121, 11.669], [0.556, 1.609, 9.428], [10.342, 3.314, 7.381], [1.722, 3.591, 10.558], [5.487, 5.981, 11.861], [9.23, 7.217, 6.297], [3.826, 4.596, 14.208], [0.42, 6.862, 17.602], [4.935, 5.409, 10.428], [9.608, 4.329, 9.714], [1.876, 1.969, 10.393], [4.172, 0.146, 9.339], [1.61, 7.115, 11.516], [10.27, 3.435, 12.221], [0.53, 5.857, 11.479], [1.948, 8.842, 14.941], [10.109, 9.166, 12.265], [7.96, 9.428, 8.577], [1.73, 1.354, 11.875], [7.638, 1.119, 10.008], [6.523, 4.466, 6.085], [3.907, 4.44, 5.948], [3.986, 0.092, 6.194], [8.006, 10.005, 10.122], [1.427, 7.761, 6.119], [8.323, 10.082, 7.15], [7.112, 5.867, 11.922], [2.456, 7.061, 12.852], [5.176, 6.732, 6.186], [1.083, 5.178, 8.772], [6.45, 5.825, 8.304], [5.37, 0.556, 8.333], [7.572, 1.495, 20.387], [0.033, 5.766, 18.751], [7.434, 4.27, 22.81], [9.856, 7.333, 16.519], [2.138, 9.489, 19.368], [5.561, 5.246, 17.246], [7.435, 8.051, 24.189], [0.439, 6.804, 22.608], [3.934, 4.276, 22.82], [5.685, 5.386, 23.093], [3.932, 8.054, 24.195], [1.995, 2.588, 19.788], [5.685, 0.142, 23.102], [0.434, 4.275, 22.819], [9.184, 1.505, 24.582], [5.659, 8.077, 20.276], [2.183, 1.51, 24.589], [3.934, 2.806, 24.213], [5.684, 1.507, 24.579], [0.45, 1.591, 20.546], [7.442, 7.189, 20.531], [2.097, 5.713, 21.02], [2.184, 9.202, 24.626], [2.184, 3.954, 24.632], [3.824, 5.554, 19.052], [6.967, 7.025, 14.886], [9.181, 3.95, 24.631], [0.437, 9.529, 22.809], [3.927, 1.557, 22.626], [7.462, 8.244, 17.884], [2.183, 6.76, 24.573], [5.597, 5.544, 20.978], [7.433, 1.552, 22.624], [7.52, 0.461, 18.706], [0.74, 8.122, 18.613], [3.534, 0.343, 18.804], [9.176, 8.115, 20.279], [5.653, 4.537, 19.187], [3.469, 8.066, 18.612], [3.922, 6.805, 22.609], [3.812, 6.402, 17.25], [0.436, 8.052, 24.194], [5.686, 9.198, 24.621], [2.184, 0.148, 23.107], [7.434, 9.525, 22.803], [2.172, 0.296, 21.03], [5.685, 0.731, 20.874], [3.933, 9.529, 22.81], [0.388, 6.878, 20.552], [0.434, 2.805, 24.214], [3.776, 1.63, 20.375], [9.186, 6.755, 24.561], [9.141, 3.608, 15.749], [9.184, 5.386, 23.093], [2.184, 5.392, 23.098], [3.812, 6.948, 20.516], [9.469, 2.864, 20.326], [5.687, 3.952, 24.632], [0.523, 3.122, 15.187], [4.671, 2.864, 19.199], [5.682, 6.758, 24.56], [0.436, 1.557, 22.627], [7.434, 2.803, 24.21], [9.226, 5.568, 20.952], [7.824, 2.345, 15.243], [9.183, 9.195, 24.619], [7.247, 3.286, 19.423], [7.106, 6.588, 16.874], [9.186, 0.142, 23.102], [0.649, 0.38, 18.878], [7.433, 6.798, 22.605], [8.992, 4.354, 19.045], [5.179, 7.71, 16.678], [1.477, 2.001, 17.153], [6.583, 2.231, 12.243], [0.282, 0.069, 16.199], [2.118, 8.184, 20.847], [5.549, 9.66, 18.167], [4.38, 8.574, 14.622], [8.336, 4.95, 16.984], [5.852, 1.581, 14.503], [9.193, 0.389, 20.992], [4.362, 3.287, 14.933], [9.971, 3.073, 17.614], [9.283, 9.626, 17.994], [0.838, 8.533, 11.439], [8.157, 6.439, 13.475], [7.41, 5.862, 19.041], [9.394, 5.216, 14.354], [5.447, 9.952, 13.022], [5.148, 10.336, 15.876], [1.255, 2.571, 13.387], [1.089, 6.401, 14.554]]}, "structure_after_r2SCAN": {"cell_angstrom": [10.5, 10.5, 30.0], "elements": "O O Si Si Si Si O Si O O O Si O O O O O O O O Si Si Si Si O O O O O O O Si O O O O O O Si O Si O O O Si Si Si Si O O Si Si Si O O O Si O O O O O O Si Si Si O O O O O O Hf O O O Hf O Hf O O Hf Hf O Hf O O O O Hf O Hf Hf O O O O O O O O O O O O O O O O Hf O O Hf Hf O Hf O O O O Hf Hf Hf O Hf Hf Hf Hf O O O O O O Hf O O O O Hf Hf O O Hf O La O O O La La O La O O O La O Sn O O O O Sn La", "tags": "010000111110011101010010010000100010011011011011111011111011000100110000112111222221222122211122112221212111111212222112121212211211222112112121111111111111111111111", "positions_angstrom": [[1.488, 1.186, 7.167], [3.336, 1.496, 9.882], [5.208, 3.607, 6.511], [2.001, 6.512, 8.732], [0.108, 1.765, 7.862], [2.524, 10.424, 6.941], [1.95, 4.0, 13.417], [6.803, 2.326, 10.807], [4.364, 5.108, 12.989], [-0.292, 10.005, 13.484], [1.565, 0.85, 14.68], [10.142, 4.735, 8.162], [2.964, 9.984, 8.46], [9.09, 9.879, 11.126], [4.441, 9.679, 10.541], [2.869, 5.621, 15.105], [0.076, 7.246, 5.368], [9.017, 7.744, 13.011], [6.92, 10.474, 6.38], [0.728, 6.147, 16.632], [5.449, 0.636, 6.714], [6.545, 5.991, 6.653], [0.65, 9.973, 14.858], [3.738, 6.014, 6.376], [5.057, 3.62, 8.128], [6.741, 3.638, 9.929], [7.717, 6.801, 5.897], [5.443, 2.107, 6.034], [2.614, 6.814, 5.544], [1.752, 9.341, 6.01], [2.336, 7.06, 10.176], [5.653, 4.68, 9.191], [9.348, 0.839, 7.352], [1.266, 7.563, 7.736], [6.807, 8.939, 10.848], [9.539, 5.99, 7.341], [3.376, 6.123, 7.961], [4.851, 7.476, 11.926], [0.137, 4.179, 10.932], [9.103, 8.836, 6.483], [5.399, 8.982, 11.626], [0.515, 1.538, 9.422], [10.342, 3.314, 7.381], [1.603, 3.511, 10.56], [5.194, 5.876, 11.866], [9.23, 7.217, 6.297], [3.389, 4.408, 14.102], [-0.648, 6.66, 17.34], [4.8, 5.312, 10.381], [9.551, 4.312, 9.659], [1.817, 1.897, 10.418], [4.172, 0.146, 9.339], [1.419, 7.029, 11.5], [10.026, 3.262, 12.124], [0.407, 5.715, 11.498], [1.494, 8.6, 14.947], [9.794, 8.998, 12.291], [7.96, 9.428, 8.577], [1.625, 1.251, 11.886], [7.446, 1.053, 10.086], [6.523, 4.466, 6.085], [3.907, 4.44, 5.948], [3.986, 0.092, 6.194], [7.842, 9.943, 10.129], [1.427, 7.761, 6.119], [8.323, 10.082, 7.15], [6.787, 5.751, 12.098], [2.213, 6.985, 12.86], [5.176, 6.732, 6.186], [1.083, 5.178, 8.772], [6.45, 5.825, 8.304], [5.37, 0.556, 8.333], [6.504, 1.274, 20.18], [-1.056, 5.58, 18.496], [6.321, 4.03, 22.605], [8.698, 7.146, 16.336], [1.042, 9.254, 19.143], [4.565, 5.079, 17.124], [6.322, 7.811, 23.984], [-0.673, 6.564, 22.402], [2.822, 4.036, 22.614], [4.572, 5.147, 22.888], [2.82, 7.814, 23.989], [0.891, 2.342, 19.606], [4.572, -0.097, 22.896], [-0.678, 4.035, 22.614], [8.071, 1.265, 24.376], [4.577, 7.815, 20.128], [1.071, 1.27, 24.384], [2.821, 2.566, 24.008], [4.572, 1.267, 24.374], [-0.678, 1.342, 20.371], [6.434, 7.0, 20.287], [1.012, 5.459, 20.81], [1.072, 8.962, 24.42], [1.072, 3.715, 24.427], [2.731, 5.34, 18.818], [6.221, 6.977, 14.853], [8.068, 3.71, 24.426], [-0.676, 9.289, 22.604], [2.814, 1.317, 22.421], [6.506, 7.951, 18.039], [1.07, 6.52, 24.367], [4.457, 5.258, 20.773], [6.32, 1.312, 22.419], [6.528, 0.24, 18.501], [-0.34, 7.926, 18.343], [2.407, 0.164, 18.559], [8.188, 7.898, 20.228], [4.567, 4.279, 18.999], [2.434, 7.884, 18.423], [2.81, 6.565, 22.403], [2.826, 6.281, 17.095], [-0.676, 7.812, 23.988], [4.574, 8.958, 24.416], [1.072, -0.092, 22.901], [6.322, 9.285, 22.597], [1.092, 0.06, 20.816], [4.583, 0.496, 20.608], [2.82, 9.29, 22.604], [-0.681, 6.64, 20.347], [-0.678, 2.565, 24.008], [2.688, 1.392, 20.205], [8.073, 6.515, 24.356], [8.503, 3.395, 15.665], [8.072, 5.146, 22.888], [1.071, 5.152, 22.892], [2.733, 6.702, 20.326], [8.342, 2.616, 20.158], [4.575, 3.712, 24.426], [-0.035, 2.979, 15.105], [3.502, 2.648, 18.981], [4.57, 6.518, 24.354], [-0.677, 1.317, 22.421], [6.322, 2.563, 24.004], [8.152, 5.314, 20.723], [7.423, 1.932, 15.132], [8.07, 8.956, 24.414], [6.163, 3.021, 19.149], [6.172, 6.358, 16.858], [8.073, -0.098, 22.897], [-0.484, 0.132, 18.736], [6.32, 6.559, 22.4], [7.946, 4.107, 18.867], [4.322, 7.515, 16.595], [0.74, 1.787, 17.216], [6.136, 2.176, 12.172], [-0.244, -0.227, 16.177], [1.031, 7.947, 20.619], [4.537, 9.457, 18.081], [3.893, 8.326, 14.438], [7.345, 4.645, 16.753], [5.382, 1.314, 14.422], [8.092, 0.162, 20.805], [4.048, 3.146, 14.775], [9.153, 2.9, 17.524], [8.274, 9.464, 17.65], [0.511, 8.356, 11.454], [7.679, 6.456, 13.704], [6.372, 5.566, 18.878], [8.831, 5.022, 14.3], [5.329, 9.731, 13.021], [4.547, 10.111, 15.757], [0.845, 2.301, 13.406], [0.591, 5.975, 14.259]]}, "run_times": ["melt and quench of 2 cells with the learned potential PET-MAD, 64 runs (165 atoms): 2,073 to 5,273 s each on 4 vCPUs (AMD EPYC, Intel Xeon).", "r²SCAN relaxation, 128 runs (165 atoms): 131 to 2,076 s each on 16 vCPUs (AMD EPYC, Intel Xeon).", "HSE06 single point, 4 runs (165 atoms): 405 to 463 s each on 16 vCPUs (AMD EPYC)."]}